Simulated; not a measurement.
{"property": "core-level binding energies and their shifts (XPS)", "surface": "hydroxylated anatase TiO₂(001), with 4.7 terminal OH per nm²", "species": "HexSH (hexanethiol), adsorbed whole. Its S is bonded to 1 Ti of the surface.", "structure_from": "r²SCAN+rVV10 in our DFT code relaxed it, after a search with a learned potential. It's the lowest structure found in which the adsorbate stays whole, and its reactions, which may lead lower, weren't searched for. In that functional it lies at -0.93 eV from the clean slab and the free adsorbate.", "series": ["Core levels after adsorption of H2S and the thiols, RSH, on hydroxylated anatase TiO₂(001), with 4.7 terminal OH per nm², changing the group R", "Core levels after adsorption of HexSH on hydroxylated crystalline oxides, changing the oxide"], "slab": "The slab was cut from the bulk crystal, with 4 trilayers, of which the lowest 2 are held. Split water has opened every third row of its Ti–O–Ti bridges, at places that were sought with the learned potential PET-MAD and ranked in r²SCAN+rVV10. Its back has the same ending, which is held too. Here its cell has 26 H, 78 O, 36 Ti, 6 C and S in all, on 1.28 nm², which makes 0.78 of the added species per nm². The spacing of the opened rows is this cell's, and the slab leaves out the real clean face's reconstruction. One OH in six gives no hydrogen bond.", "definition": "A binding energy is the energy that takes one electron out of that atom's core shell, with the other electrons relaxed and the nuclei held, as in the main line of an X-ray photoelectron spectrum (XPS). It counts from the clean face's vacuum level, with the substrate's own lines held where they are on the clean face, as spectra are aligned in practice. A measured spectrum counts from the sample's Fermi level, and so lies several eV lower, so it's the distances between the lines here, the substrate's included, that compare with one. A shift is this line less the other, so that a positive one is a higher binding energy. Its initial-state part is the change in the depth of the shell's Kohn–Sham level without a hole, and its final-state part is the rest, which is negative where the hole is better screened. Satellites, multiplets and vibrations are left out.", "method": "Plane-wave PAW DFT in VASP 6.6.1, in r²SCAN, HSE06 and PBEsol, all on that one structure, with a cutoff of 450 eV, real-space projectors, Gaussian smearing of 0.05 eV, a shifted 2×2 mesh, and the Coulomb kernel cut off across the vacuum. The PAW files are H, O, Ti_sv, C and S_GW. Each energy is the difference of two self-consistent total energies, with and without the hole (ΔSCF). The hole is spherical and has no spin, and the rest of the core is frozen. The runs have no spin. The electron leaves the slab. Our own classical correction turns the thin slab, with a hole in every cell, into a thick solid with one hole. It treats the hole as a charge in a layered dielectric (after Komsa and Pasquarello, Phys. Rev. Lett. 110, 095505, 2013), whose permittivity is the slab's own answer to a field in r²SCAN. With a hole the bands' fillings are held, with few or no empty bands, so VASP's warnings of too few bands and of their order are expected. The energy is minimised until a step gains under 3 meV, or for at most 16 steps (twice, if those still gain over 30), in PBEsol from the ground state's orbitals, and then in each other functional from the last one's. That aims at the state which grows out of the ground state, though where the hole pulls an empty level down, electrons can drift into it. HSE06 took one point of that mesh, plus r²SCAN's change from there to the whole mesh. Charges are Bader's, from critic2, and count the hole's own. They're only a rough guide to a shift, since a hole makes its atom's basin swell, and the border between two atoms of one element moves easily. So a species' gain of Bader electrons overstates what the hole draws from the slab, most of all where its atom is bonded to the surface. A bond here is a distance within about 0.4 Å of the sum of two covalent radii.", "scale": "The calculation gives only differences, so each functional is made to match one measured line of each element, which no shift depends on: S 2p3/2 at 170.2 eV in H2S gas (as given by Jolly, 1980); C 1s at 290.84 eV in CH4 gas (as given by Wang and Chong, 2025); Ti 2p3/2 at 453.8 eV from the Fermi level in titanium (as given by the X-Ray Data Booklet), with HSE06 made to match r²SCAN on TiCl4 gas instead; O 1s at 539.9 eV in H2O gas (as given by Ozaki et al., 2016). ", "known_errors": "Our lab check was on OH, water and small molecules on oxides, half of them on TiO₂. r²SCAN missed 14 measured shifts between two lines of one element in one sample by 0.30 eV on average, or 11% of their mean size (HSE06 by 0.31 eV and PBEsol by 0.29 eV), and by 1.1 at most, and had the right sign in 14 of the 14 of 0.2 eV or more. It missed 4 distances between lines of unlike elements by 0.34 eV on average, or 0.16% (HSE06 by 0.26 eV and PBEsol by 0.53 eV), and by 0.5 at most. That met our own marks. It had no case like this one, with such a species on this sort of substrate, so these values' errors may be larger. A transition metal's own line in a compound is less sure: r²SCAN missed 6 measured shifts of Ti, Cr, Fe and Co between gases by 0.45 eV on average, or 18% (HSE06 by 0.30 eV). The scale of Ti is set in a metallic crystal, and carries over to other materials less well. On such scales r²SCAN's binding energies of gases were off from measurements by -0.1 to +0.1 eV for Sn, -1.2 to -0.3 eV for Ti, -1.1 to -0.3 eV for Cr, +0.3 to +0.4 eV for Fe and +0.2 to +0.9 eV for Co (at most 0.3%), and no other element was tested. A distance between such a line and another element's has that error too, and shifts between like compounds should be surer. On the molecules by which we chose the PAW files, r²SCAN's shifts differed on average from those of all-electron PySCF, whose whole core relaxes, by 0.29 eV for S (6%; 6 molecules; 0.05 eV in the final-state part alone), 0.05 eV for C (1%; 10 molecules; 0.03 eV in the final-state part alone), 0.09 eV for Ti (3%; 3 molecules; 0.10 eV in the final-state part alone) and 0.03 eV for O (2%; 8 molecules; 0.05 eV in the final-state part alone). In tests on a few insulators and semiconductors, a line moved by 0.03 eV on average and 0.16 at most with the holes twice as far apart, at the same coverage (21 holes, in PBEsol); by 0.03 eV on average and 0.10 at most with a thicker slab (9 holes, in PBEsol); by 0.01 eV on average and 0.08 at most with a finer k-mesh (15 holes, in PBEsol); by 0.03 eV on average and 0.13 at most with a cutoff of 600 eV and exact projectors (9 holes, in r²SCAN). Between our thin slabs of one compound, the distance of the substrate's own lines from each other varies by up to about 0.4 eV (0.7 in SrTiO₃). No shift of a surface species from a free molecule was checked against measurements, and such a one also has the error of the face's vacuum level. The lines are for this coverage, and include the field of the species in the other cells. In three PBEsol tests outside metals, a quarter of the coverage moved a line by 0.14 to 0.37 eV, or 14 to 27% of the species' change to the vacuum level. A line also depends on its structure: bonds 0.02 Å shorter moved one molecule's Hf 4f by 0.22 eV.", "substrate": {"about": "Its own lines are of a hole on one atom near the clean slab's middle, which is only 5 Å under its outermost atoms, moved by their initial-state shifts to the mean of that element's atoms there.", "binding_energy_eV": {"Ti 2p3/2": {"r²SCAN": 463.5, "HSE06": 463.84, "PBEsol": 463.03}, "O 1s": {"r²SCAN": 535.65, "HSE06": 535.76, "PBEsol": 535.69}}, "standard_deviation_of_those_atoms'_levels_in_r²SCAN_eV": {"Ti": 0.06, "O": 0.12}, "electronic_permittivity_in_the_slab's_middle_in_r²SCAN": 5.7, "change_of_the_vacuum_level_from_the_clean_face's_in_r²SCAN_eV": -0.58}, "lines": [{"line": "S 2p3/2", "atom": "S1", "which_is": "S in HexSH, bonded to H and C, and to Ti of the surface", "atoms_like_it_with_itself": 1, "bond_lengths_ang": {"H": [1.34], "C": [1.83], "surface Ti": [2.74]}, "height_over_the_clean_face's_outermost_heavy_atom_ang": 1.0, "binding_energy_eV": {"r²SCAN": 168.96, "HSE06": 169.04, "PBEsol": 168.92}, "in_r²SCAN": {"bader_charge_without_and_with_the_hole_e": [0.07, -0.04], "species'_gain_of_bader_electrons_with_the_hole": 0.17, "correction_for_the_hole's_images_already_included_eV": 2.77}}, {"line": "C 1s", "atom": "C2", "which_is": "C in HexSH, bonded to 2 H, C and S", "atoms_like_it_with_itself": 1, "bond_lengths_ang": {"H": [1.09, 1.09], "C": [1.52], "S": [1.83]}, "height_over_the_clean_face's_outermost_heavy_atom_ang": 2.0, "binding_energy_eV": {"r²SCAN": 290.91, "HSE06": 290.98, "PBEsol": 290.88}, "in_r²SCAN": {"bader_charge_without_and_with_the_hole_e": [-0.07, -1.08], "species'_gain_of_bader_electrons_with_the_hole": 0.13, "correction_for_the_hole's_images_already_included_eV": 2.87}}, {"line": "C 1s", "atom": "C3", "which_is": "C in HexSH, bonded to 2 H and 2 C", "atoms_like_it_with_itself": 4, "bond_lengths_ang": {"H": [1.1, 1.1], "C": [1.52, 1.52]}, "height_over_the_clean_face's_outermost_heavy_atom_ang": 2.2, "binding_energy_eV": {"r²SCAN": 289.82, "HSE06": 289.88, "PBEsol": 289.82}, "in_r²SCAN": {"bader_charge_without_and_with_the_hole_e": [0.09, -1.04], "species'_gain_of_bader_electrons_with_the_hole": 0.08, "range_of_the_like_atoms'_initial-state_shifts_from_this_one_eV": [-0.19, 0.41], "correction_for_the_hole's_images_already_included_eV": 2.97}}, {"line": "C 1s", "atom": "C4", "which_is": "C in HexSH, bonded to 3 H and C", "atoms_like_it_with_itself": 1, "bond_lengths_ang": {"H": [1.09, 1.09, 1.09], "C": [1.52]}, "height_over_the_clean_face's_outermost_heavy_atom_ang": 2.2, "binding_energy_eV": {"r²SCAN": 289.79, "HSE06": 289.83, "PBEsol": 289.76}, "in_r²SCAN": {"bader_charge_without_and_with_the_hole_e": [0.03, -1.09], "species'_gain_of_bader_electrons_with_the_hole": 0.06, "correction_for_the_hole's_images_already_included_eV": 2.99}}, {"line": "Ti 2p3/2", "atom": "Ti5", "which_is": "surface Ti bonded to 5 O, and to S of the species", "atoms_like_it_with_itself": 1, "bond_lengths_ang": {"O": [1.83, 1.87, 1.91, 1.95, 1.98], "species S": [2.74]}, "height_over_the_clean_face's_outermost_heavy_atom_ang": -1.6, "binding_energy_eV": {"r²SCAN": 463.32, "HSE06": 463.58, "PBEsol": 462.89}, "shifts": [{"from": "the substrate's own line", "eV": {"r²SCAN": -0.18, "HSE06": -0.26, "PBEsol": -0.14}, "initial-state_part_in_r²SCAN_eV": -0.25, "final-state_part_in_r²SCAN_eV": 0.07}], "in_r²SCAN": {"bader_charge_without_and_with_the_hole_e": [2.29, 2.08], "correction_for_the_hole's_images_already_included_eV": 2.45}}], "agreement_of_the_functionals": {"shifts_whose_sign_they_agree_on": 1, "shifts_whose_sign_they_disagree_on": 0, "their_mean_span": "0.12 eV, or 68% of the shifts' mean size"}, "clean_face's_top_atoms'_binding_energies_in_r²SCAN_eV": ["Ti bonded to 5 O, 1.7 Å deep: 463.21"], "structure": {"about": "In Å, with z along the outward normal. The atoms with lines are numbered, and the rest of the species and the slab's nearest atoms follow.", "cell_ang": [[11.325, 0.0, 0.0], [0.0, 11.325, 0.0], [0.0, 0.0, 25.0]], "atoms": ["S1 0.00 0.00 0.00", "C2 1.02 -1.16 0.97", "C3 4.60 0.41 1.17", "C4 6.64 1.92 1.22", "Ti5 0.92 -0.02 -2.58", "C 5.14 1.82 1.42", "C 3.08 0.37 1.14", "C 2.53 -1.01 0.80", "H 7.01 2.92 1.45", "H 6.91 1.69 0.18", "H 7.18 1.22 1.86", "H 4.64 2.52 0.74", "H 4.87 2.13 2.43", "H 5.00 0.04 0.21", "H 4.98 -0.28 1.93", "H 2.73 1.10 0.40", "H 2.69 0.69 2.11", "H 2.99 -1.76 1.45", "H 2.80 -1.29 -0.23", "H 0.68 -2.14 0.64", "H 0.73 -1.03 2.01", "H 0.50 1.15 0.48", "O 0.99 -1.76 -2.02", "O 1.02 1.78 -2.08", "O -0.93 0.00 -3.03", "O 2.82 -0.02 -3.00", "O 0.95 -0.02 -4.55", "H 7.46 4.27 -0.64", "O 4.97 4.38 -1.06", "O 4.76 -1.66 -1.94", "O 8.55 1.64 -1.92", "O 4.67 1.67 -1.91", "O 1.26 -4.39 -1.03", "Ti 4.71 0.01 -2.69", "Ti -0.91 -0.01 -4.99", "Ti 2.80 -0.01 -4.96", "O 8.34 4.36 -1.05", "H 3.47 -4.44 -0.84", "H 4.82 5.37 -0.99", "Ti 4.75 3.37 -2.50", "Ti 0.99 -3.45 -2.53", "H -0.11 4.39 -0.57", "Ti 0.99 3.45 -2.56", "Ti 8.52 3.29 -2.56", "O 2.88 -3.52 -3.03", "O 0.76 4.42 -0.97"]}, "run_times": ["the ground state of a slab in VASP, in PBEsol and then r²SCAN, with its answer to a field (147 atoms): 1,215 s on 16 vCPUs (AMD EPYC).", "the ground state of a slab in VASP, in PBEsol and then r²SCAN and then HSE06 (147 atoms): 4,122 s on 16 vCPUs (AMD EPYC).", "a core hole of a slab in VASP, in PBEsol and then r²SCAN, 5 runs (147 atoms): 900 to 1,334 s each on 16 vCPUs (AMD EPYC, Intel Xeon).", "a core hole of a slab in VASP, in PBEsol and then r²SCAN and then HSE06, 5 runs (147 atoms): 2,275 to 3,798 s each on 16 vCPUs (AMD EPYC)."]}